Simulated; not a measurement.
{"material": "CuZn(110) on ReB₂(11−20) (rhenium diboride structure)", "family": "metal films on borides", "design": {"metal": "CuZn(110)", "substrate": "ReB2(11-20)"}, "interface": "CuZn(110) on ReB₂(11−20) (rhenium diboride structure)", "metal_structure": "caesium chloride", "model": "A clean film on a clean face, at 0 K. It is strained to a common cell with at least six of its atoms to a layer, and never to a smaller one or a multiple of that, even where the two lattices match, so it usually meets the face at many different sites. The work of adhesion is the work to part them, or twice the metal's surface energy if that is less. The contact angle follows from it by the Young–Dupré equation.", "method": "r²SCAN+rVV10 with PAW at 450 eV, in the DFT code. The learned potential PET-MAD searched for the face's reconstruction and the film's placing, and DFT relaxed the lowest that it found, with the ceramic's lower half held and the film's outer layers rigid. There is no dipole correction. Each material's crystal and surface energy, and an insulator's band edges, were calculated once beforehand, and aren't among this design's timed runs.", "check_against_measurements": {"summary": "The work of adhesion was compared with published wetting, mostly read at second hand (Samsonov 1973, Passerone 2006 and 2007, and others). Nearly all is of liquid drops, whose works were divided by 0.78, the median ratio of the liquids' measured tensions to the calculated surface energies. On 18 pairs, changes were 1.21 J/m² off, against 1.36 for predicting none. All 18 were calculated to wet fully, though 13 were measured at over 90°, perhaps on oxidised faces. Each value is then twice the metal's surface energy, whatever the substrate. With one disputed pair, Cu on TiB₂, the method is no better than predicting no change. The height is unchecked. Those pairs are all on TiB₂, ZrB₂ and HfB₂, so the other borides are unchecked, as are films of Sb, Bi and compounds.", "properties": {"work of adhesion": {"bar": "missed, with an error in a change of 1.21 J/m² where at most 0.45 was allowed, and 55% of signs right where 80% were needed", "least_change_taken_as_resolved": "1.3 J/m²"}}}, "warnings": ["The film is perfectly ordered, and none of its elements is let gather at a face. Its contact angle is only formal."], "work_of_adhesion_J_per_m2": 3.23, "work_to_part_J_per_m2": 3.74, "work_to_part_before_sides_relax_J_per_m2": 4.49, "work_to_part_by_PET_MAD_J_per_m2": 3.12, "given_back_as_sides_relax_J_per_m2": {"film": 0.62, "ceramic": 0.13}, "contact_angle_degrees": 0, "metal_surface_energy_J_per_m2": 1.61, "ceramic_surface_energy_mean_of_both_faces_J_per_m2": 4.25, "first_layer_above_highest_ceramic_atom_angstrom": 1.83, "first_layer_to_nearest_ceramic_atom": {"Cu–Re": {"least_angstrom": 2.67, "mean_angstrom": 2.76, "film_atoms": 3, "film_atoms_near_the_least": 3, "near_means_within_angstrom": 0.35}, "Cu–B": {"least_angstrom": 2.13, "mean_angstrom": 2.16, "film_atoms": 3, "film_atoms_near_the_least": 3, "near_means_within_angstrom": 0.35}, "Zn–Re": {"least_angstrom": 2.5, "mean_angstrom": 2.57, "film_atoms": 3, "film_atoms_near_the_least": 3, "near_means_within_angstrom": 0.35}, "Zn–B": {"least_angstrom": 2.47, "mean_angstrom": 2.64, "film_atoms": 3, "film_atoms_near_the_least": 2, "near_means_within_angstrom": 0.35}}, "in_the_top_angstrom_of_a_cell_of_the_bare_face": "4 B and 2 Re", "area_angstrom2": 37.4, "film_principal_strains": [0.0475, -0.0031], "angle_as_laid_between_film_shortest_in_plane_bond_and_face_shortest_repeat_degrees": 0.0, "k_mesh": [5, 4, 1], "crystals": ["ReB₂ is indexed in P63/mmc, with a = 2.897 Å, c = 7.457 Å, as DFT relaxed it. It started from the Crystallography Open Database's entry 2310090, which PET-MAD relaxed first.", "CuZn is indexed in Pm-3m, with a = 2.906 Å, as DFT relaxed it. It started from the Crystallography Open Database's entry 9008814, which PET-MAD relaxed first."], "structure_relaxed_by_PET_MAD": {"cell_angstrom": [[5.018, 0.0, 0.0], [0.0, 7.457, 0.0], [0.0, 0.0, 26.29]], "elements": ["Re", "B", "B", "Re", "B", "B", "Re", "B", "B", "Re", "B", "B", "Re", "Re", "B", "B", "B", "B", "Re", "Re", "B", "B", "B", "B", "Re", "Re", "B", "B", "B", "B", "Re", "B", "B", "Re", "B", "B", "Zn", "Zn", "Zn", "Cu", "Cu", "Cu", "Zn", "Zn", "Zn", "Cu", "Cu", "Cu", "Zn", "Zn", "Zn", "Cu", "Cu", "Cu", "Zn", "Zn", "Zn", "Cu", "Cu", "Cu"], "positions_angstrom": [[0.723, 1.864, 5.593], [0.785, 4.031, 5.5], [0.784, 7.153, 5.502], [4.294, 5.593, 5.593], [4.233, 3.425, 5.503], [4.232, 0.302, 5.501], [3.34, 1.864, 6.836], [3.321, 4.088, 6.856], [3.321, 7.097, 6.856], [1.677, 5.592, 6.836], [1.696, 3.369, 6.855], [1.696, 0.36, 6.855], [4.182, 5.593, 8.323], [0.836, 1.864, 8.323], [4.182, 3.37, 8.323], [0.836, 4.087, 8.323], [0.836, 7.098, 8.323], [4.182, 0.358, 8.323], [1.679, 5.593, 9.755], [3.34, 1.863, 9.75], [1.671, 3.372, 9.767], [3.342, 4.085, 9.768], [3.346, 7.1, 9.769], [1.671, 0.359, 9.768], [4.19, 5.583, 11.243], [0.834, 1.864, 11.227], [4.178, 3.361, 11.21], [0.833, 4.076, 11.21], [0.834, 7.12, 11.21], [4.187, 0.356, 11.224], [3.314, 1.858, 12.603], [3.27, 4.074, 12.606], [3.303, 7.113, 12.594], [1.716, 5.609, 12.546], [1.675, 3.384, 12.646], [1.685, 0.348, 12.643], [3.713, 9.763, 15.04], [5.188, 6.804, 14.394], [7.294, 12.084, 14.849], [5.974, 9.305, 13.994], [2.699, 7.342, 14.628], [4.926, 11.64, 13.921], [5.512, 10.916, 16.568], [7.178, 8.572, 16.719], [3.844, 13.376, 16.582], [4.731, 8.23, 16.599], [6.36, 13.553, 16.687], [2.988, 11.04, 16.908], [3.834, 9.735, 18.735], [5.507, 7.25, 18.735], [7.179, 12.221, 18.735], [6.343, 9.735, 18.735], [2.998, 7.25, 18.735], [4.67, 12.221, 18.735], [5.507, 10.978, 20.79], [7.179, 8.493, 20.79], [3.834, 13.464, 20.79], [4.67, 8.493, 20.79], [6.343, 13.464, 20.79], [2.998, 10.978, 20.79]]}, "structure_relaxed_by_DFT": {"cell_angstrom": [[5.018, 0.0, 0.0], [0.0, 7.457, 0.0], [0.0, 0.0, 26.29]], "elements": ["Re", "B", "B", "Re", "B", "B", "Re", "B", "B", "Re", "B", "B", "Re", "Re", "B", "B", "B", "B", "Re", "Re", "B", "B", "B", "B", "Re", "Re", "B", "B", "B", "B", "Re", "B", "B", "Re", "B", "B", "Zn", "Zn", "Zn", "Cu", "Cu", "Cu", "Zn", "Zn", "Zn", "Cu", "Cu", "Cu", "Zn", "Zn", "Zn", "Cu", "Cu", "Cu", "Zn", "Zn", "Zn", "Cu", "Cu", "Cu"], "positions_angstrom": [[0.723, 1.864, 5.593], [0.785, 4.031, 5.5], [0.784, 7.153, 5.502], [4.294, 5.593, 5.593], [4.233, 3.425, 5.503], [4.232, 0.302, 5.501], [3.34, 1.864, 6.836], [3.321, 4.088, 6.856], [3.321, 7.097, 6.856], [1.677, 5.592, 6.836], [1.696, 3.369, 6.855], [1.696, 0.36, 6.855], [4.182, 5.593, 8.323], [0.836, 1.864, 8.323], [4.182, 3.37, 8.323], [0.836, 4.087, 8.323], [0.836, 7.098, 8.323], [4.182, 0.358, 8.323], [1.675, 5.592, 9.758], [3.346, 1.864, 9.757], [1.675, 3.37, 9.762], [3.344, 4.084, 9.764], [3.346, 7.096, 9.763], [1.675, 0.358, 9.762], [4.198, 5.583, 11.227], [0.829, 1.866, 11.233], [4.189, 3.357, 11.21], [0.832, 4.086, 11.21], [0.826, 7.105, 11.203], [4.198, 0.356, 11.206], [3.316, 1.843, 12.581], [3.292, 4.074, 12.628], [3.309, 7.109, 12.582], [1.703, 5.612, 12.574], [1.685, 3.386, 12.651], [1.678, 0.346, 12.646], [3.696, 9.789, 15.001], [5.159, 6.868, 14.342], [7.356, 12.104, 14.836], [6.063, 9.332, 14.112], [2.712, 7.349, 14.612], [4.948, 11.662, 13.981], [5.518, 10.934, 16.509], [7.144, 8.604, 16.652], [3.872, 13.378, 16.535], [4.71, 8.245, 16.536], [6.376, 13.601, 16.617], [2.994, 11.05, 16.873], [3.816, 9.745, 18.675], [5.489, 7.259, 18.675], [7.162, 12.23, 18.675], [6.326, 9.745, 18.675], [2.98, 7.259, 18.675], [4.653, 12.23, 18.675], [5.489, 10.988, 20.73], [7.162, 8.502, 20.73], [3.816, 13.473, 20.73], [4.653, 8.502, 20.73], [6.326, 13.473, 20.73], [2.98, 10.988, 20.73]]}, "work_of_adhesion_is_capped": "The calculated work to part is larger than the metal's own work of cohesion, so the work of adhesion is the latter. The work to part is the interface's, and a margin of under about 0.1 J/m² doesn't settle which would break first.", "run_times": ["search of a film's placings with PET-MAD (60 atoms): 53 s on 16 vCPUs (AMD EPYC).", "r²SCAN+rVV10 relaxation of a slab, 5 runs (24 to 60 atoms): 22 to 242 s each on 16 vCPUs (AMD EPYC)."]}